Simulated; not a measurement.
{"formula": "PbTe", "space_group": "Fm-3m", "property": "point defect", "of": {"defect": "Sb on Te's site"}, "method": {"name": "HSE06 supercell at one k-point, with the atoms relaxed from where r²SCAN+rVV10 left them after a search in PBEsol, and corrected for its size, with r²SCAN+rVV10's changes of energy in a larger supercell of 128 atoms", "program": "VASP 6.6.1, with our DFT code for the band gap and the permittivities, and pydefect 0.10.1 for the correction", "known_error": "Only two deep acceptors' levels were checked, which were 0.06 and 0.13 eV deeper than measured; those tests had no larger supercell and no relaxation in the hybrid."}, "notes": ["Charges from +1 to −1 were calculated, in a supercell of 54 atoms whose images lie 13.8 Å apart. There, at one mean-value k-point, away from Γ, VASP relaxed seven defect structures with PBEsol, and then, with r²SCAN+rVV10, the best at each charge that the defect held. A relaxation stops, often at its first step in the second functional, once it is predicted to gain under 4 meV more in the first or 8 meV in the second, and that gain is counted. One that runs out of steps may have up to 50 meV left. The size correction (after Kumagai and Oba) uses a static permittivity of over 200.", "Only the nearest neighbours are listed, so longer bonds may be left out.", "A shallow level's depth isn't the hybrid's own, since the model takes its mass and permittivity from the study in r²SCAN.", "The remaining notes are on the crystal's structure and ground state.", "The ground state's two gaps alone don't show whether spin–orbit coupling has inverted the bands.", "Without spin–orbit coupling, the gap in r²SCAN+rVV10 of a compound of Pb, Bi or Po can be far wider than the real one, as it is in PbTe and Bi₂Te₃.", "With spin–orbit coupling a gap in r²SCAN+rVV10 is usually too narrow, unless the bands are inverted, so it needn't be nearer the real one than the gap without."], "caution": "Some of these results are doubtful; see the notes after them.", "values": {"host_band_gap_eV": 1.15, "stable_charges": [0, -1], "transition_levels": [{"charges": "0/-1", "above_valence_band_eV": 0.0, "below_conduction_band_eV": 1.15, "kind": "shallow acceptor"}]}, "structure": {"cell": {"a": 6.492}, "sites": [["Pb", "4a", 0, 0, 0], ["Te", "4b", 0.5, 0.5, 0.5]], "relaxed_in": "r²SCAN+rVV10", "starting_structure": "a measured one from the Crystallography Open Database"}, "ground_state": {"method": "r²SCAN+rVV10", "program": "our DFT code", "energy_above_hull_meV_per_atom": 0, "magnetic_order": "none"}, "notes_on_the_results": {"notes": ["VASP then relaxed the perfect cell and three of the defect's structures in HSE06, on the same lattice but without dispersion forces. The perfect cell's atoms hardly moved. The valence-band top is the perfect cell's highest level, moved by r²SCAN's step from its k-point to the true top, and the gap of 1.1 eV is HSE06's by our DFT code. These values leave out spin–orbit coupling, which narrows the ground state's gap by 0.93 eV.", "With r²SCAN+rVV10, VASP also relaxed the states that are stable or nearly so in a larger supercell, of 128 atoms whose images lie 18.4 Å apart, and corrected them likewise. That changed their energies by −0.01 eV at −1. HSE06 wasn't run in that cell, and its energies at those charges are given the same changes.", "As the Fermi level rises through the gap, the defect's charge goes from 0 to −1. (0/−1) is shallow: no deeper state of its hole was found, and a hydrogen-like model with a calculated band mass of 0.15 free-electron masses binds it by under 0.01 eV. No positive state was found to be stable in the gap (though the crossing (+1/−1) lies only 0.10 eV inside the valence band).", "Counting from the valence-band top, the study from r²SCAN+rVV10's energies, in the same gap, has (0/−1) shallow, under 0.01 eV from the valence-band top by a hydrogen-like model.", "At a charge of −1, it has 6 Pb at 3.12 Å, where Te had 6 Pb at 3.25 Å.", "At a charge of +1 it can rearrange, but the best such structure that was found misses being stable by 0.20 eV where it comes nearest: it has 1 Te at 2.88 Å and 4 Pb at 3.11 to 3.23 Å, where Te had 6 Pb at 3.25 Å (of which 2 Pb are now 3.74 to 3.95 Å away), and lies 0.8 Å off the site, and one Te atom has moved 0.9 Å towards the defect's site.", "In HSE06 some of the charge is in a band at a charge of 0, so that state is left out.", "The defect's own relaxation in HSE06 gained 0.02 eV at +1 and 0.00 eV at −1.", "These further numbers aren't settled. A state at a charge of 0 isn't counted, since some of the charge is in a band. If it is counted, then by HSE06's own states, at +1, 0 and −1, (0/−1) lies 0.09 eV above the valence-band top. The energy of so spread a hole depends on the cell. At its one k-point, the perfect crystal's highest filled level lies 0.29 eV below the valence-band top, and the hole gains up to 0.07 eV by exchange with itself."]}, "run_times": {"this_property": ["Our DFT code, r²SCAN single point, 2 runs (2 atoms): 3 s (8×8×8 k-mesh) and 6 s (5×5×5 k-mesh) on 4 vCPUs (Intel Xeon).", "Our DFT code, r²SCAN single point with band energies, 3 runs (2 atoms): from 3 s (5×5×5 k-mesh, bands at 47 k-points) to 5 s (5×5×5 k-mesh, bands at 13 k-points) on 4 vCPUs, summing to 12 s.", "Our DFT code, HSE06 single point with band energies (2 atoms, 6×6×6 k-mesh, bands at 1 k-point): 8 s on 16 vCPUs (AMD EPYC).", "Our DFT code, r²SCAN DFPT Γ-point phonons, permittivity and Born charges with their ground state (2 atoms, 7×7×7 k-mesh, 11×11×11 k-mesh for the density and further k-points of its own for the field's response): 38 s on 4 vCPUs (AMD EPYC).", "Our DFT code, r²SCAN DFPT Γ-point phonons with their ground state (2 atoms, 11×11×11 k-mesh): 12 s on 4 vCPUs (AMD EPYC).", "pydefect, finite-size charge corrections, 9 runs: 2 s each on 4 vCPUs, summing to 18 s.", "Its runs, timed or not, include those on the perfect crystal, and the semilocal search for the defect's structures."]}}